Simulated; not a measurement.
{"formula": "Tl2CuCdCl6", "space_group": "I4/m", "property": "orbital make-up of the electronic states", "method": {"name": "r²SCAN+U+rVV10 (U = 3 eV on Cu), with Löwdin's projections of the states", "program": "our DFT code", "known_error": "In our tests on eleven compounds of Cr to Ni, VASP's U, which acts on other orbitals than our DFT code's, gave the d states 1 to 9 points more of the valence edge, in one made the lowest empty state another band's, and moved the d states' centre up by up to 0.4 eV and the anion's p down by up to 0.6 in the five where those were compared, while another choice of orbitals often changes a share by 10 to 60% of itself."}, "notes": ["Our DFT code projects the states on free atoms' orbitals, made orthogonal by Löwdin's method, and our own script averages over energy, so counts and shares are approximate.", "A shell's centre is the mean energy of the middle 80% of its filled states, over all its element's atoms, and its marks are the means around their 10% and 90% points. Its count includes its share of the bonds, so a formally empty shell has one too.", "In our tests against measurement (in arXiv:1505.05245 and arXiv:2007.11150), r²SCAN put the d states of Zn and Cd 1.6 to 3.2 eV too high.", "Energies are from the valence-band top, and states are counted down to −12 eV, or −17 for Tl 6s, Tl 6p, Cd 4d and Cl 3p. A shell may have gaps between its marks, so its centre is a mean and needn't be a level. Weight in a distant band can pull a mark far out, and the centre too.", "The U lowers the filled states of the shell that it acts on and raises the empty ones, so these figures depend on its size.", "The shares of the highest filled and the lowest empty state are means over any states that are degenerate with them. Those within 0.3 eV can differ, since a flatter band nearby can outweigh that state.", "The rest of the states lies in shells that aren't named, such as most elements' outer s, or in no orbital, as between the atoms. Most metals' empty p shells aren't projected on, so their neighbours' counts and shares take in part of that weight.", "These states are calculated without spin–orbit coupling, which would split Tl 6p.", "The remaining notes are on the crystal's structure and ground state.", "In our tests on five chlorides and bromides, the gap in r²SCAN with a U was up to 1.5 eV too narrow.", "r²SCAN+U+rVV10 can choose the wrong magnetic order, or give one to a crystal that really has none.", "Where Cu is beyond divalent, the gap and the moments can be false: r²SCAN with a U gave both to LaCuO₃, whose films are paramagnetic metals (Wang et al., arXiv:2504.07369, 2025)."], "caution": "The crystal's structure or ground state is in some doubt; see the notes after the results.", "values": {"filled_shells": {"Tl 6s": {"electrons_per_atom": 2.0, "centre_eV": -2.65, "lower_mark_eV": -4.3, "upper_mark_eV": -0.2}, "Tl 6p": {"electrons_per_atom": 0.7, "centre_eV": null, "lower_mark_eV": null, "upper_mark_eV": -1.1}, "Cu 3d": {"electrons_per_atom": 9.3, "centre_eV": -3.49, "lower_mark_eV": -4.9, "upper_mark_eV": -1.6}, "Cd 4d": {"electrons_per_atom": 10.0, "centre_eV": -7.06, "lower_mark_eV": -7.2, "upper_mark_eV": -6.4}, "Cl 3p": {"electrons_per_atom": 5.5, "centre_eV": -1.78, "lower_mark_eV": -4.1, "upper_mark_eV": -0.5}}, "shares_within_0.3_eV_of_the_valence_band_top_percent": {"Cl 3p": 72, "Tl 6s": 22, "Cu 3d": 4, "Cd 4d": 1, "Tl 6p": 1, "the rest": 1}, "shares_within_0.3_eV_of_the_conduction_band_bottom_percent": {"Cu 3d": 52, "Cl 3p": 42, "Cd 4d": 1, "the rest": 5}, "shares_of_the_highest_filled_state_percent": {"Cl 3p": 64, "Tl 6s": 35, "Cu 3d": 1, "the rest": 1}, "shares_of_the_lowest_empty_state_percent": {"Cu 3d": 53, "Cl 3p": 39, "Cd 4d": 1, "the rest": 7}}, "structure": {"cell": {"a": 6.789, "c": 10.785}, "sites": [["Tl", "4d", 0, 0.5, 0.25], ["Cu", "2a", 0, 0, 0], ["Cd", "2b", 0, 0, 0.5], ["Cl", "4e", 0, 0, 0.265], ["Cl", "8h", 0.1713, 0.2902, 0]], "relaxed_in": "r²SCAN+U+rVV10 (U = 3 eV on Cu)", "starting_structure": "a calculated one from the Alexandria database"}, "ground_state": {"method": "r²SCAN+U+rVV10", "program": "our DFT code", "energy_above_hull_meV_per_atom": 30, "magnetic_order": "antiferromagnetic"}, "notes_on_the_results": {"notes": ["Part of Tl 6p lies far down, among the s bands, which pull its lower mark down to −14.4 eV, and can pull its centre too, which comes out at −4.70 eV, so neither is given as a value.", "The remaining notes are on the crystal's structure and ground state.", "The electrons with a U may settle in several states, and this is the lowest that a search found in this cell."]}, "run_times": {"this_property": ["Our DFT code, r²SCAN+U+rVV10 single point with density of states (20 atoms, 60 k-points, 450-point k-mesh for the density of states, spin-polarised): 2.3 min on 16 vCPUs (Intel Xeon)."]}}